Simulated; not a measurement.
{"formula": "NaUPd6", "space_group": "P4/mmm", "property": "magnetic ground state among collinear orders", "method": {"name": "r²SCAN", "program": "dft", "known_error": "On compounds of Ce, Yb and the actinides in our tests, it told rightly whether a magnet has a net moment or is an antiferromagnet in 29 of 41, and gave moments to 30 of 43 that have no magnetic order. Its competing phases and elements may have used any of our builds. Put on one zero, their energies agreed within 0.13 meV per atom in nine of ten, but about one magnetic run in fifty ended in another state."}, "notes": ["The moments are spins alone, and a site's is that within a sphere whose radius is about 0.4 of its atom's shortest bond.", "A label such as Pd3 counts that element's sites, in the structure's order.", "The values with spin–orbit coupling rest on a further run, with no atom moved and the spins started along c. All the others leave it out. A small change in an actinide's spin doesn't show that the coupling matters little.", "The polarisation is averaged over about 0.1 eV.", "A partly filled 5f shell has several states in r²SCAN, and a calculation can end in one that is up to 0.1 eV per atom above the lowest, with another gap and another ranking of the magnetic orders. In our tests, r²SCAN's volumes for metals with moments on uranium ran from 4% too small to 7% too large.", "The moments on uranium are the spins alone, without the orbital moment, which opposes the spin and is usually as large or larger. The real moments on uranium, and their order, may be quite different, and in many such metals they vanish.", "DFT can miss strong correlation in the 5f bands of uranium, so the real states at the Fermi level may be quite different.", "r²SCAN can give a metal moments that are too large, or that the real one lacks, and can choose the wrong order."], "caution": "Some of these results are doubtful; see the notes after them.", "structure": {"cell": {"a": 4.113, "c": 7.902}, "sites": [["Na", "1a", 0, 0, 0], ["U", "1b", 0, 0, 0.5], ["Pd", "1c", 0.5, 0.5, 0], ["Pd", "1d", 0.5, 0.5, 0.5], ["Pd", "4i", 0, 0.5, 0.2524]], "relaxed_in": "r²SCAN", "starting_structure": "a calculated one from the Alexandria database"}, "values": {"magnetic_order": "ferromagnetic", "kind_of_order_is_decided_in_this_method": false, "net_moment_μB_per_formula_unit": 1.78, "magnetisation_T": 0.16, "site_moments_μB": {"U": 1.67, "Pd3": -0.03}, "spin_polarisation_at_fermi_level_percent": 29, "with_spin_orbit": {"sizes_of_spin_moments_μB": {"U": 1.44}, "net_spin_moment_μB_per_formula_unit": 1.52}, "without_it_on_the_same_k_points": {"sizes_of_spin_moments_μB": {"U": 1.68}, "net_spin_moment_μB_per_formula_unit": 1.82}, "list_of_orders_from_another_structure_or_filling": [{"order": "spins opposed in half of the U–U pairs at 4.12 Å and none at 7.90 Å", "energy_meV_per_magnetic_atom": -129}, {"order": "spins opposed in half of the U–U pairs at 4.12 Å and all at 7.90 Å", "energy_meV_per_magnetic_atom": -129}, {"order": "spins opposed in half of the U–U pairs at 4.12 Å and half at 7.90 Å", "energy_meV_per_magnetic_atom": -128}, {"order": "spins opposed in all of the U–U pairs at 4.12 Å and all at 7.90 Å", "energy_meV_per_magnetic_atom": -26}, {"order": "parallel spins", "energy_meV_per_magnetic_atom": 0}]}, "ground_state": {"method": "r²SCAN", "program": "dft", "energy_above_hull_meV_per_atom": 13}, "notes_on_the_results": {"notes": ["By their coarse meshes of k-points, the list's energies can be several meV off.", "The magnetic order is undecided, since the lowest states are too close to rank with confidence. One of them has opposed spins and no net moment, and the values are for another.", "This is the lowest state found from eight collinear starts. The list's distances and energies, per U, are from rougher runs with fewer k-points, on the structure to which parallel spins first relaxed. With the two compared states relaxed and with the full k-points, the best other state (spins opposed in half of the pairs at 4.12 Å and half at 7.90 Å) lies 2.9 meV per U higher. The list leaves out further states, from −3.1 up.", "Parallel spins gain 121 meV per U by a distortion that changes the crystal's symmetry, to which an opposed order led, and the comparison allows for that. Much of that gain may come from another filling of the f orbitals, and not from the atoms' moves.", "The list is from before parallel spins gained 121 meV per U, so its differences hold much of that gain, and aren't couplings of the spins."]}}